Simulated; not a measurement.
{"formula": "LiAgSc2Se4", "space_group": "P2/m", "property": "refractive index and optical absorption", "method": {"name": "r²SCAN by independent particles, moved to HSE06's gap, without excitons, local fields, phonons or spin–orbit coupling", "program": "dft", "known_error": "In our tests on 54 crystals with direct gaps over 1.2 eV, it missed the refractive index measured below the gap by 3% on average, while Abbe numbers were about a quarter too high, and absorption near the edge was often only half the measured."}, "notes": ["The onsets share the error of HSE06's gap. In our tests on 80 compounds of Cu or Ag, HSE06 missed the measured gap by 0.35 eV on average, and was usually too narrow.", "Coordinates of k are in the reciprocal axes of the conventional cell.", "The remaining notes are on the crystal's structure and ground state.", "r²SCAN puts Cu's and Ag's filled d levels too high, so such a compound's gap is typically 0.6 to 1.1 eV too narrow, and can close."], "caution": "Some of these results are doubtful; see the notes after them.", "values": {"refractive_index_at_long_wavelengths": 2.75, "electronic_permittivity": 7.54, "refractive_index_at_589_nm": 3.07, "refractive_index_at_589_nm_by_polarisation": {"perpendicular to the ab plane": 2.88, "along b": 3.15, "along a": 3.16}, "birefringence_at_long_wavelengths": 0.147, "birefringence_at_589_nm": 0.274, "abbe_number": null, "onset_of_direct_absorption_at_1_per_μm_eV": 2.57, "onset_above_band_gap_eV": 0.71, "onset_of_direct_absorption_at_10_per_μm_eV": 2.8, "direct_absorption_at_589_nm_per_μm": 0, "efficiency_of_an_ideal_solar_cell_0.5_μm_thick_by_direct_absorption_percent": 8.8}, "structure": {"cell": {"a": 6.751, "b": 3.902, "c": 6.903, "beta": 109.06}, "sites": [["Li", "1a", 0, 0, 0], ["Ag", "1e", 0.5, 0.5, 0], ["Sc", "1f", 0, 0.5, 0.5], ["Sc", "1g", 0.5, 0, 0.5], ["Se", "2m", 0.242, 0, 0.7331], ["Se", "2n", 0.2525, 0.5, 0.2651]], "relaxed_in": "r²SCAN", "starting_structure": "a calculated one from the Alexandria database"}, "ground_state": {"method": "r²SCAN", "program": "dft", "energy_above_hull_meV_per_atom": 21, "magnetic_order": "none"}, "notes_on_the_results": {"notes": ["Every transition is moved up by 0.67 eV, which makes the least direct gap 2.18 eV, as in HSE06. The band gap in HSE06 is 1.86 eV, and without phonons nothing is absorbed between the two.", "The transition across r²SCAN's least direct gap, at the zone-boundary point k = (0, 0, 0.5), is weak: its Kane energy 2|p|²/m is 0.03 eV, as a mean over polarisations. The first transition at that point whose mean Kane energy is 1 eV or more lies 0.40 eV higher.", "Direct absorption that is under 1 per μm, but can still matter in a thick piece, begins at the least direct gap of 2.18 eV.", "Some polarisation reaches 1 per μm at 2.55 eV, and at 2.69 eV all of them do, a spread of 0.14 eV. The first polarisation lies along b and the last perpendicular to the ab plane, 90° apart.", "Up to 9 eV, the mean ε₂, smoothed by 0.1 eV, has peaks of 7.3 at 3.1 eV and 11 at 4.7 eV.", "The mean index rises by 0.4533 from 656 to 486 nm, for an Abbe number of 4.6, which doesn't count, since the crystal absorbs at or near those wavelengths.", "Sunlight (AM1.5G) offers 18.1 mA/cm² above the band gap of 1.86 eV, of which a film 500 nm thick on a mirror, with no reflection at its front, absorbs 6.3 by direct transitions. With only the radiative loss of a perfect absorber with that gap, a film's efficiency would be 8.8%. With so indirect a gap a real film also absorbs with a phonon's help, as silicon does, and could be far more efficient.", "Spin–orbit coupling, which is left out, narrows the band gap by 0.08 eV, and may move the onsets by as much. The absorption at 589 nm could then be much stronger."]}, "run_times": {"this_property": ["HSE06 single point with band energies (8 atoms, 96 k-points, bands at 3 k-points): 25 s on 16 vCPUs (Intel Xeon).", "r²SCAN single point with independent-particle optics (8 atoms, 96 k-points, 24-point k-mesh for the optics, 98 bands, k·p interpolation between the k-points): 24 s on 4 vCPUs (AMD EPYC).", "r²SCAN single point with independent-particle optics (8 atoms, 96 k-points, 1 k-point for the optics, 24 empty bands): 16 s on 4 vCPUs (Intel Xeon).", "Together these used 9.3 vCPU-minutes."]}}